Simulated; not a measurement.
{"formula": "SrPd2Zn3", "space_group": "Cmcm", "property": "optical response and colour of a metal", "method": {"name": "r²SCAN", "program": "dft", "known_error": "In our tests on 21 metals, its reflectance near 633 nm missed the measured one by 4 percentage points in the median, but by 19 to 28 in copper, TiN and AuAl₂, and in an earlier test by 38 in VN."}, "notes": ["The spectrum is that of independent particles, without local fields or spin–orbit coupling. The free electrons' damping isn't calculated, but taken as 0.1 eV. The transitions between bands are smeared by 0.1 eV, and their lifetimes, which would smooth peaks and dips, are left out.", "A reflectance is a flat surface's at normal incidence, and the colour is that of its mirror reflection in daylight. They and ε are means over polarisations. The film is free-standing and has that mean ε, and the sunlight is AM1.5G. The sphere is far smaller than the wavelength, and a value for a range is a mean over photon energy.", "The lowest plasmon is taken as the first energy at which ε₁ rises through zero with an ε₂ under 2, or under 5 if that zero is sharp. The strongest peak of energy loss can lie far higher. Over 8 eV ε₁ often grazes zero, so the plasmon can be many eV wide, and another zero could have counted. Its energy hasn't been tested against measurement."], "values": {"unscreened_plasma_energy_of_free_electrons_eV": 3.86, "least_unscreened_plasma_energy_over_polarisations_eV": 2.55, "polarisation_of_plasmon_and_onset": "along b", "lowest_plasmon_eV": 10.09, "interband_onset_eV": null, "reflectance_percent": {"450 nm": 56, "550 nm": 61, "633 nm": 63, "650 nm": 64}, "permittivity_at_633_nm": {"ε1": -7.7, "ε2": 11}, "interband_ε2": {"0.5 eV": 112, "0.75 eV": 52, "1 eV": 34, "1.25 eV": 25, "1.5 eV": 19, "2 eV": 11, "3 eV": 7.4, "5 eV": 4.4}, "plasmonic_quality_−ε1/ε2_at_633_nm": 0.68, "colour_CIELAB": {"L*": 82, "a*": -1, "b*": 4, "C*": 4}, "sunlight_absorbed_by_an_opaque_piece_percent": 33, "daylight_through_a_10_nm_film_percent": 35, "width_of_hyperbolic_range_eV": 0.0, "absorption_of_a_small_sphere_in_water_um2_per_um3": {"400 to 700 nm": 25, "700 to 1350 nm": 4.7}, "mean_interband_ε2_from_800_to_2500_nm": 42}, "structure": {"cell": {"a": 10.019, "b": 8.131, "c": 5.602}, "sites": [["Sr", "4c", 0, 0.1681, 0.25], ["Pd", "8e", 0.2903, 0, 0], ["Zn", "4c", 0, 0.566, 0.25], ["Zn", "8g", 0.1878, 0.7731, 0.25]], "relaxed_in": "r²SCAN", "starting_structure": "a calculated one from the Alexandria database"}, "ground_state": {"method": "r²SCAN", "program": "dft", "energy_above_hull_meV_per_atom": 23, "magnetic_order": "none"}, "notes_on_the_results": {"notes": ["The free electrons' plasma energy is 3.86 eV (3.8 along a, 4.9 along b and 2.6 along c). The plasmon is given for light polarised along b, where the crystal conducts best. That polarisation's ε₁ first rises through zero at 7.16 eV, but with an ε₂ of 2.3 that is too damped to count as a plasmon. With such a loss a zero counts only if its width is under a fifth of its energy, and this one's width is 3.14 eV. The lowest zero that is sharp, or has little loss, is the plasmon at 10.09 eV.", "For light polarised along b, the ε₂ of the transitions between bands is already over 1 at 0.3 eV, the lowest energy that is looked at, so no onset is given. A clear window, in which it stays under 1 just above the plasmon, is looked for only where the plasmon lies under 5 eV.", "At 633 nm, by axis, ε is −8.1 + 9.2i along a, −15 + 11i along b and 0.32 + 14i along c. Depending on the polarisation, it reflects 64% along a, 77% along b and 48% along c, a contrast of 29 points.", "The absorption of a small sphere of it in water has no strong, clear peak between 0.5 and 5 eV, but rises to 83 μm² per μm³ by 5 eV. The sphere's plasmon needs ε₁ near −3.5 and a small ε₂.", "From 6.27 eV to 8 eV, the highest that is looked at, ε₁ is negative for one polarisation and positive for another, and that is the widest of several such stretches. But to count as hyperbolic it has to be larger in size than ε₂ in both, and no such range is 0.05 eV wide. Within that stretch it comes nearest at 7.24 eV, where ε is 0.35 + 2.9i along a, 0.12 + 2.3i along b and −0.52 + 3.1i along c.", "The remaining notes are on the crystal's structure and ground state.", "The crystal lies 23 meV per atom above another structure of this formula, one built by analogy with a form of CaNi₂Zn₃, in space group P6/mmm."]}, "run_times": {"this_property": ["r²SCAN single point with independent-particle optics (12 atoms, 288 k-points, 144-point k-mesh for the optics, 181 bands, k·p interpolation between the k-points): 3.2 min on 4 vCPUs (Intel Xeon)."]}}